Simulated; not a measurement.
{"formula": "Ni3C", "space_group": "P6_322", "property": "relaxed structure and formation energy", "method": {"name": "r²SCAN", "program": "dft", "known_error": "On alloys and other crystals with few anions or none in our tests, it missed measured formation enthalpies by 0.05 eV per atom and volumes by 1.5% on average. Its competing phases and elements may have used one too. Put on one zero, their energies agreed within 0.13 meV per atom in nine of ten, but about one magnetic run in fifty ended in another state."}, "notes": ["A learned potential took the relaxation's first steps, and DFT finished it. No distortion of lower symmetry was looked for, except any that an order of spins or orbitals brings, so the crystal may be unstable against one.", "The hull is built from a list of measured and predicted phases of these elements, in the same method. Most of those were relaxed by a learned potential and then loosely by DFT, which in a few left the potential's cell as it was.", "In our tests the cohesive energies of 22 transition metals missed by 0.4 eV per atom on average, and a compound carries its elements' errors in proportion.", "The states at the Fermi level are averaged over about 0.1 eV."], "structure": {"cell": {"a": 4.538, "c": 4.285}, "sites": [["Ni", "6g", 0.324, 0, 0], ["C", "2c", "1/3", "2/3", 0.25]], "relaxed_in": "r²SCAN", "before_relaxation": {"source": "a guess, made by putting other elements into another crystal's structure, and relaxing or resizing it with learned potentials", "space_group": "P6_322", "cell": {"a": 4.557, "c": 4.249}, "sites": [["Ni", "6g", 0.3231, 0, 0], ["C", "2c", "1/3", "2/3", 0.25]]}}, "values": {"formation_energy_eV_per_atom": 0.078, "energy_above_hull_meV_per_atom": 78, "cohesive_energy_eV_per_atom": 5.32, "band_gap_eV": 0.0, "states_at_fermi_level_per_eV_per_atom": 0.59, "unenhanced_sommerfeld_coefficient_mJ_per_K2_per_mol_of_atoms": 1.4, "density_g_per_cm3": 8.17, "volume_Å3_per_atom": 9.55, "magnetic_order": "none", "dimensions_of_bonding": 3, "is_polar": false, "nearest_neighbours_Å": {"Ni–C": 1.87}, "neighbours": {"Ni": "2 C at 1.87 Å (129° apart) and 12 Ni at 2.55 to 2.67 Å", "C": "6 Ni at 1.87 Å [CNi₆ octahedron]"}, "lowest_mixture_of_other_formulas": [{"formula": "Ni", "share_of_atoms": 0.75}, {"formula": "C", "share_of_atoms": 0.25}], "energy_above_that_mixture_meV_per_atom": 78}, "measured": ["Measured on Ni3C (R-3c): density 7.957 g/cm³ (298 K).", "Measured on Ni3C (trigonal, R-3c): density 7.957 g/cm³.", "Measured on Ni3C (R-3c): formation enthalpy 9 kcal/mol (298 K, approximate).", "Measured on Ni3C (R-3c): formation enthalpy 9.2 kcal/mol (298 K)."], "notes_on_the_results": {"notes": ["The formation energy is relative to ferromagnetic fcc Ni and graphite.", "Another structure of this formula, one from the Materials Project in space group R-3c, lies 1 meV per atom below the crystal, which counts as a tie, and has nearly the same volume.", "The relaxed crystal is itself among the listed phases, one built by analogy with a form of Fe₃C.", "No lower state came from starting with parallel or opposed spins."]}, "run_times": {"relaxation_and_ground_state": ["The learned potential PET-OMat, first guess at the structure, which DFT may not use (8 atoms): 9 s on 4 vCPUs (Intel Xeon).", "r²SCAN single point, 9 runs: from 9 s (8 atoms, 8×8×8 k-mesh, light settings) to 30 s (16 atoms, 256 k-points, spin-polarised, light settings) on 4 vCPUs (AMD EPYC), summing to 2.7 min.", "r²SCAN single point, 2 runs (spin-polarised, light settings): 18 s (16 atoms, 256 k-points) and 21 s (8 atoms, 8×8×8 k-mesh) on 16 vCPUs (AMD EPYC).", "r²SCAN relaxation (8 atoms, 576 k-points, 7 steps): 23 s on 4 vCPUs (AMD EPYC).", "r²SCAN relaxation (8 atoms, 1,452 k-points, 6 steps): 12 s on 16 vCPUs (AMD EPYC).", "r²SCAN single point with band energies (8 atoms, 9×9×9 k-mesh, bands at 236 k-points): 28 s on 4 vCPUs (AMD EPYC).", "Together these used 28 vCPU-minutes."]}}